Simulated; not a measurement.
{"formula": "CaAuBi", "space_group": "F-43m", "property": "Seebeck coefficient against doping and temperature", "of": {"carriers": "electrons"}, "method": {"name": "Boltzmann equation at a constant relaxation time, on r²SCAN's bands with spin–orbit coupling and without rVV10", "program": "The DFT code and BoltzTraP2 26.3.1", "known_error": "In our tests on six undoped semimetals at 300 K, it had the wrong sign in four, and missed the measured coefficients by 9 to 177 μV/K. In later tests with the DFT code on ScAs and WSi₂, whose bands overlap by over 1 eV, it had the right signs, and missed their small coefficients by up to 7 μV/K. Our only test on a doped crystal whose bands overlap by over 0.1 eV in r²SCAN was Cu₃SbSe₄, which is really a semiconductor, and there it missed measured coefficients by up to 340 μV/K."}, "notes": ["BoltzTraP2 interpolated the bands from 636 k-points that symmetry leaves distinct, and misses further points near the edges by about 1 meV.", "Each mass is that of one parabolic band with as many electrons and the same conductivity or Seebeck coefficient. Those are of the electrons alone, and count the undoped crystal's own among them.", "While one sign of carrier conducts, the coefficient depends on how the relaxation time changes with energy, and not on its length. The second set of values has scattering in proportion to the density of states, which in doped crystals missed measurements by more, nearly always falling short, and sometimes had the wrong sign. Among undoped semimetals it had the measured sign in CoSi, NbP, NbAs, TaAs and ScAs, but on r²SCAN's bands not in Fe₂VAl.", "Doping only moves the Fermi level in the static crystal's bands, which is crude at 10²¹ per cm³. Phonon drag and polarons are left out, and whether the crystal can be so doped or so heated isn't calculated."], "caution": "Some of these results are doubtful; see the notes after them.", "values": {"net_doping_per_cm3": [1e+18, 1e+19, 1e+20, 1e+21], "seebeck_coefficient_microvolt_per_K": {"300 K": [-33, -33, -30, -17], "600 K": [-56, -56, -54, -37], "900 K": [-68, -68, -69, -57]}, "seebeck_coefficient_with_scattering_by_density_of_states_microvolt_per_K": {"300 K": [-22, -22, -21, 9], "600 K": [-23, -23, -25, 9], "900 K": [-17, -17, -19, 4]}, "conductivity_over_relaxation_time_1e18_per_ohm_m_s": {"300 K": [67, 68, 76, 140], "600 K": [67, 68, 76, 140], "900 K": [69, 70, 76, 140]}, "undoped_seebeck_coefficient_microvolt_per_K": {"300 K": -33, "600 K": -56, "900 K": -68}, "undoped_seebeck_coefficient_with_scattering_by_density_of_states_microvolt_per_K": {"300 K": -22, "600 K": -22, "900 K": -16}, "undoped_conductivity_over_relaxation_time_1e18_per_ohm_m_s": {"300 K": 67, "600 K": 67, "900 K": 69}, "undoped_carriers_of_each_sign_per_cm3": {"300 K": 2.4e+20, "600 K": 2.6e+20, "900 K": 2.9e+20}, "fermi_level_above_the_conduction_band_bottom_eV": {"300 K": [0.12, 0.12, 0.14, 0.36], "600 K": [0.11, 0.11, 0.14, 0.35], "900 K": [0.1, 0.1, 0.13, 0.33]}, "conductivity_mass_in_electron_masses": {"300 K": [0.15, 0.15, 0.16, 0.22], "600 K": [0.16, 0.16, 0.17, 0.23], "900 K": [0.18, 0.18, 0.19, 0.25]}, "seebeck_mass_in_electron_masses": {"300 K": [0.83, 0.82, 0.78, 0.7], "600 K": [0.8, 0.8, 0.78, 0.78], "900 K": [0.8, 0.8, 0.8, 0.84]}, "highest_power_factor_over_relaxation_time_1e10_W_per_m_K2_s": {"300 K": 7.5, "600 K": 22, "900 K": 44}, "doping_at_that_power_factor_per_cm3": {"300 K": 1e+17, "600 K": 1e+20, "900 K": 1e+21}, "seebeck_coefficient_at_that_power_factor_microvolt_per_K": {"300 K": -33, "600 K": -53, "900 K": -57}, "overlap_of_these_bands_eV": 0.82}, "structure": {"cell": {"a": 6.866}, "sites": [["Ca", "4a", 0, 0, 0], ["Au", "4c", 0.25, 0.25, 0.25], ["Bi", "4b", 0.5, 0.5, 0.5]], "relaxed_in": "r²SCAN+rVV10", "starting_structure": "a measured one from the Crystallography Open Database"}, "ground_state": {"method": "r²SCAN+rVV10", "program": "dft", "energy_above_hull_meV_per_atom": 0, "magnetic_order": "none"}, "notes_on_the_results": {"notes": ["The undoped crystal's own electrons and holes change the coefficient by 10 μV/K or more up to 10²⁰ per cm³ at 300 K, up to 10²⁰ at 600 K and up to 10²¹ at 900 K, and the second set's often at heavier doping and lower temperature too. Those values hang on the overlap, and on giving electrons and holes the same relaxation time. r²SCAN can close a real gap. HSE06 gives these bands no gap.", "The bands have an overlap of 0.82 eV, against an overlap of 0.33 eV without spin–orbit coupling. A narrow gap or an overlap can change much with the method, and these results with it.", "Within 0.3 eV of their bottom, the conduction bands have minima at L (4 valleys). Valleys with a barrier of under 15 meV between them count as one.", "If the real crystal has a gap, even HSE06 may leave it too narrow or closed, since the structure was relaxed without one, which can move the bonds that set it.", "The undoped values hang on the overlap, and the coefficient above all on the assumption that electrons and holes have the same relaxation time.", "The highest power factor is sought among the dopings of 10¹⁷ to 10²¹ per cm³ that give the coefficient the carriers' own sign, and leave the Fermi level within 0.5 eV of the overlap. At 300 and 900 K it is still rising at one of those limits. At 300, 600 and 900 K its coefficient is under 100 μV/K in size, so the carriers' own conduction of heat would leave a poor thermoelectric.", "The remaining notes are on the crystal's structure and ground state.", "Learned potentials relaxed some other structures of this formula and put them higher, and DFT didn't calculate them, so one may still be lower."]}, "run_times": {"this_property": ["r²SCAN single point, 2 runs (3 atoms): 6 s (5×5×5 k-mesh) and 13 s (14×14×14 k-mesh) on 4 vCPUs (AMD EPYC).", "r²SCAN single point with band energies, 3 runs (3 atoms, 8×8×8 k-mesh): from 7 s (bands at 9 k-points) to 13 s (bands at 299 k-points) on 4 vCPUs (AMD EPYC), summing to 31 s.", "r²SCAN+SOC single point with band energies (3 atoms, 9×9×9 k-mesh, bands at 29 k-points): 16 s on 4 vCPUs (AMD EPYC).", "r²SCAN+SOC single point with band energies, 3 runs (3 atoms, 9×9×9 k-mesh): from 12 s (bands at 143 k-points) to 21 s (bands at 245 k-points) on 16 vCPUs (AMD EPYC), summing to 47 s.", "BoltzTraP2, band interpolation and Boltzmann transport (3 atoms, 12 bands, 636 irreducible k-points): 34 s on 4 vCPUs (AMD EPYC).", "BoltzTraP2, band interpolation and search for valleys (3 atoms, 12 bands, 636 irreducible k-points): 31 s on 4 vCPUs (AMD EPYC).", "Together these used 21 vCPU-minutes."]}}